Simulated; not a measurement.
{"formula": "Na2U3Po6", "space_group": "C2/m", "property": "magnetic ground state among collinear orders", "method": {"name": "r²SCAN+rVV10", "program": "dft", "known_error": "On compounds of Ce, Yb and the actinides in our tests, it told rightly whether a magnet has a net moment or is an antiferromagnet in 29 of 41, and gave moments to 30 of 43 that have no magnetic order. Its competing phases and elements may have used any of our builds. Put on one zero, their energies agreed within 0.13 meV per atom in nine of ten, but about one magnetic run in fifty ended in another state."}, "notes": ["The moments are spins alone, and a site's is that within a sphere whose radius is about 0.4 of its atom's shortest bond.", "A label such as U1 counts that element's sites, in the structure's order.", "The values with spin–orbit coupling rest on a further run, with no atom moved and the spins started along c. All the others leave it out. A small change in an actinide's spin doesn't show that the coupling matters little.", "The polarisation is averaged over about 0.1 eV.", "Nearly all the compounds of Po from which the hull is built are copies of like elements' compounds, so a missing competing phase is likelier than usual.", "A partly filled 5f shell has several states in r²SCAN, and a calculation can end in one that is up to 0.1 eV per atom above the lowest, with another gap and another ranking of the magnetic orders. In our tests, r²SCAN's volumes for metals with moments on uranium ran from 4% too small to 7% too large.", "The moments on uranium are the spins alone, without the orbital moment, which opposes the spin and is usually as large or larger. The real moments on uranium, and their order, may be quite different, and in many such metals they vanish.", "r²SCAN+rVV10 can give a metal moments that are too large, or that the real one lacks, and can choose the wrong order."], "caution": "Some of these results are doubtful; see the notes after them.", "structure": {"cell": {"a": 7.798, "b": 13.494, "c": 8.1, "beta": 108.81}, "sites": [["Na", "4g", 0, 0.1659, 0], ["U", "2c", 0, 0, 0.5], ["U", "4h", 0, 0.3319, 0.5], ["Po", "4i", 0.2563, 0, 0.2545], ["Po", "8j", 0.252, 0.1641, 0.7477]], "relaxed_in": "r²SCAN+rVV10", "starting_structure": "a guess, made by putting other elements into another crystal's structure, with its cell estimated from like compounds, by learned potentials and a fit to DFT's volumes"}, "values": {"magnetic_order": "ferromagnetic", "kind_of_order_is_decided_in_this_method": false, "net_moment_μB_per_formula_unit": 8.0, "magnetisation_T": 0.23, "site_moments_μB": {"U1": 2.62, "U2": 2.62, "Po1": -0.08, "Po2": -0.08}, "spin_polarisation_at_fermi_level_percent": 100, "whole_band_gap_of_the_insulating_spin_eV": 1.73, "with_spin_orbit": {"sizes_of_spin_moments_μB": {"U": 2.51}, "net_spin_moment_μB_per_formula_unit": 7.82}, "without_it_on_the_same_k_points": {"sizes_of_spin_moments_μB": {"U": 2.62}, "net_spin_moment_μB_per_formula_unit": 8.0}, "list_of_orders": [{"order": "parallel spins", "energy_meV_per_magnetic_atom": 0}, {"order": "spins opposed in none of the U1–U2 pairs at 4.48 Å, none of the U2–U2 pairs at 4.49 Å and all at 8.08 Å", "energy_meV_per_magnetic_atom": 0.4}, {"order": "spins opposed in none of the U1–U2 pairs at 4.48 Å, half of the U2–U2 pairs at 4.49 Å and none at 8.08 Å", "energy_meV_per_magnetic_atom": 11.4}, {"order": "spins opposed in all of the U1–U2 pairs at 4.48 Å, half of the U2–U2 pairs at 4.49 Å and half at 8.08 Å", "energy_meV_per_magnetic_atom": 18.4}]}, "ground_state": {"method": "r²SCAN+rVV10", "program": "dft", "energy_above_hull_meV_per_atom": 23}, "notes_on_the_results": {"notes": ["By their coarse meshes of k-points, the list's energies can be several meV off.", "The magnetic order is undecided, since the lowest states are too close to rank with confidence. One of them has opposed spins and no net moment, and the values are for another.", "This is the lowest state found from 14 collinear starts. The list's distances and energies, per U, are from rougher runs with fewer k-points, on the structure relaxed from parallel spins. With the two compared states relaxed and with the full k-points, the best other state lies within 0.1 meV per U of it. The list leaves out further states, from +15.1 up.", "It is a half-metal, with its gap in the minority spin. DFT can miss strong correlation in the 5f bands of uranium, so the real states at the Fermi level may be quite different."]}}